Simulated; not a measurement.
{"formula": "RbI", "space_group": "Fm-3m", "property": "refractive index and optical absorption", "method": {"name": "r²SCAN+rVV10 by independent particles, moved to HSE06's gap, without excitons, local fields, phonons or spin–orbit coupling", "program": "dft", "known_error": "In our tests on 54 crystals with direct gaps over 1.2 eV, it missed the refractive index measured below the gap by 3% on average, while Abbe numbers were about a quarter too high, and absorption near the edge was often only half the measured."}, "notes": ["The onsets rest on HSE06's gap, which is too narrow in such halides, and leave out excitons, which lower a real edge and so take back part of that error. In our tests on five, that gap lay from 1.5 eV under the measured edge of absorption to 0.3 above it.", "The remaining notes are on the crystal's structure and ground state.", "The gap of a halide in r²SCAN+rVV10 is typically 25 to 35% too narrow, by our tests.", "With spin–orbit coupling a gap in r²SCAN+rVV10 is usually too narrow, so it needn't be nearer the real one than the gap without."], "caution": "Some of these results are doubtful; see the notes after them.", "structure": {"cell": {"a": 7.302}, "sites": [["Rb", "4a", 0, 0, 0], ["I", "4b", 0.5, 0.5, 0.5]], "relaxed_in": "r²SCAN+rVV10", "starting_structure": "a measured one from the Crystallography Open Database"}, "values": {"refractive_index_at_long_wavelengths": 1.7, "electronic_permittivity": 2.88, "refractive_index_at_589_nm": 1.73, "abbe_number": 27, "onset_of_direct_absorption_at_1_per_μm_eV": 4.94, "onset_above_band_gap_eV": 0.01, "onset_of_direct_absorption_at_10_per_μm_eV": 5.79, "direct_absorption_at_589_nm_per_μm": 0, "efficiency_of_an_ideal_solar_cell_0.5_μm_thick_by_direct_absorption_percent": 0.0}, "measured": ["The measured optical gap is 5.7 eV, at an unstated temperature, from the lowest absorption peak, taken here to be of the form with space group Fm-3m (quoted by Onishi and Fu, arXiv:2406.06783, 2024).", "The measured electronic permittivity is 2.59 (quoted by Onishi and Fu, arXiv:2406.06783, 2024).", "The measured refractive index is 1.647, for light of 589.3 nm (quoted by Nezamabadi et al., European Journal of Mineralogy, 2025).", "A measured optical gap includes the effect of vibrations, which usually narrow it, by as much as 1 eV in the widest gaps. The exciton's binding lowers it too, and only some calculations include that. It can lie above a calculated one where the gap is indirect or forbidden, or where it is read from a Tauc plot, which depends on the kind of transition that is assumed.", "An index that is measured with visible or near-infrared light lies above its long-wavelength limit, and the more so the nearer the light is to the gap.", "Measured: electronic permittivity 2.59.", "Measured: electronic permittivity 2.58 (squared refractive index extrapolated from visible to infinite wavelength).", "Measured: electronic permittivity 2.61 (low temperature).", "Measured: refractive index 1.608 (at 10000 nm).", "Measured: refractive index 1.68 (at 580 nm).", "Measured: refractive index 1.65 (rocksalt, single crystal)."], "ground_state": {"method": "r²SCAN+rVV10", "program": "dft", "energy_above_hull_meV_per_atom": 0, "magnetic_order": "none"}, "notes_on_the_results": {"notes": ["Every transition is moved up by 0.50 eV, which makes the least direct gap 4.93 eV, as in HSE06. That is also its band gap.", "The transition across r²SCAN+rVV10's least direct gap, at Γ, is allowed: its Kane energy 2|p|²/m is 7.89 eV, as a mean over polarisations. That is summed over the 3 transitions within about 0.03 eV of the lowest.", "Up to 12 eV, the mean ε₂, smoothed, has peaks of 5.3 at 7.0 eV, 5.4 at 8.8 eV and 3.6 at 9.7 eV.", "Spin–orbit coupling, which is left out, narrows the least direct gap by 0.34 eV, and may move the onsets by as much."]}, "run_times": {"this_property": ["HSE06 single point (2 atoms, 4×4×4 k-mesh): 7 s on 16 vCPUs (AMD EPYC 9R45).", "r²SCAN+rVV10 single point with independent-particle optics, 2 runs (2 atoms, 6×6×6 k-mesh): 5 s (1 k-point for the optics, 8 empty bands) and 11 s (17 empty bands) on 4 vCPUs (AMD EPYC).", "Together these used 2.9 vCPU-minutes."]}}